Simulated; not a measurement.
{"formula": "MnSnVF6", "space_group": "P-31c", "property": "Bader charges", "method": {"name": "r²SCAN+U (U = 1.7 eV on Mn and 1 eV on V), with Bader's analysis of the density", "program": "our DFT code", "known_error": "In our tests on over 100 crystals, our DFT code's and VASP's mean charges of an element differed by 0.01 e in the median, and by about 0.3 e at most, in perchlorates, where our DFT code's match a calculation with all the electrons."}, "notes": ["A Bader charge is not an oxidation state: in a salt it's usually smaller, and in an alloy it also counts how the atoms share the space.", "Our own script averages the atoms' charges, and gives any maximum of the density on a bond between two like atoms of a non-metal or metalloid to those atoms.", "The values leave out spin–orbit coupling.", "The remaining notes are on the crystal's structure and ground state.", "In our tests on five chlorides and bromides, the gap in r²SCAN with a U was up to 1.5 eV too narrow. We have tested no fluoride, whose gap may be several eV too narrow.", "r²SCAN+U can choose the wrong magnetic order, or give one to a crystal that really has none."], "caution": "The crystal's structure or ground state is in some doubt; see the notes after the results.", "values": {"mean_charges_e": {"Mn": 1.64, "Sn": 1.7, "V": 1.62, "F": -0.83}, "mean_basin_volumes_Å3": {"Mn": 10.1, "Sn": 20.2, "V": 10.5, "F": 15.5}}, "structure": {"cell": {"a": 5.51, "c": 10.173}, "sites": [["Mn", "2c", "1/3", "2/3", 0.25], ["Sn", "2b", 0, 0, 0], ["V", "2d", "2/3", "1/3", 0.25], ["F", "12i", 0.0049, 0.3569, 0.6395]], "relaxed_in": "r²SCAN+U (U = 1.7 eV on Mn and 1 eV on V)", "starting_structure": "a calculated one from the Alexandria database"}, "ground_state": {"method": "r²SCAN+U", "program": "our DFT code", "energy_above_hull_meV_per_atom": 83, "magnetic_order": "ferrimagnetic", "kind_of_order_is_decided_in_this_method": false}, "notes_on_the_results": {"notes": ["The remaining notes are on the crystal's structure and ground state.", "The magnetic order is undecided, since the lowest states are too close to rank with confidence.", "The gap depends on the order: in r²SCAN+U and on the same k-points, another state, with opposed spins and no net moment, has a gap that is 0.11 eV wider."]}, "run_times": {"this_property": ["Our DFT code, r²SCAN+U single point with Bader charges (18 atoms, 196 k-points, spin-polarised): 25 s on 16 vCPUs (AMD EPYC)."]}}